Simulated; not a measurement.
{"what": "The passage of one N₂ molecule from the gas through graphene with no defect.", "series": ["Gases through graphene with no defect (the gas changes)", "N₂ through openings in graphene (the opening changes)", "N₂ through sheets with no defect (the sheet changes)"], "method": "Plane-wave PAW DFT in VASP 6.6.1, with Gaussian smearing of 0.05 eV, and a correction of the energy for the cell's dipole. Structures, and every value that names no other method, are from r²SCAN+rVV10 on a shifted 2×2 k-mesh, at its own lattice constant. Structures, paths and vibrations are on quicker settings (450 eV, coarser grids and softer datasets), and the values under energies are single points at 500 eV. At each minimum and top the next lower total moment was tried too. So was the next higher, if the free guest and the empty sheet have that much, if moments were opposed, or if the gap for turning a spin was under 1.2 eV. Where a low-lying state had two or more unpaired electrons on separate atoms, one start with those opposed was tried as well. The values of HSE06+D3(BJ), rev-vdW-DF2, RPBE+D3(0) are single points at those structures, from r²SCAN+rVV10's lowest spin state and any of another total within 0.4 eV, and not their own minima or saddles. D3 is added by the library dftd3, with no three-body term. Each value under energies includes the change that r²SCAN+rVV10 gave on a shifted 4×4 k-mesh. The periodic cell is neutral, with one guest, and the sheet free-standing, with no substrate or field. Spin is collinear, with no spin–orbit coupling. Energies are static, with no zero-point or thermal terms, except where they say so.", "search": "The learned potential PET-MAD-S 1.6 proposed the structures. It relaxed the gas from 36 random places and turns within the sheet, each at a fixed height and within 1.9 Å of the cell's middle, and from ten above it. From 1 of the lowest of those in which the gas and the sheet stayed whole, it pulled the gas out to both sides, which gave 1 whole way through. r²SCAN+rVV10 followed the lowest from end to end, by our own optimiser: each image was relaxed across the path, with a spring to its proposed place, and the saddles of any highest humps were then converged with no spring. A saddle's order was tested only in the gas's own vibrations. Minima were relaxed in r²SCAN+rVV10 with every atom free and the cell fixed. No way was tried on which the gas comes out in pieces or changes atoms with the sheet, and reactions weren't searched for, so a lower route or minimum may exist.", "lab_check": "This kind missed four of its five marks against measurements, in r²SCAN+rVV10, one of them only for want of two rates. The barriers out of bilayer silica's cage for Ar, Kr and Xe are 1% under, 11% over and 22% over those that we infer from release temperatures on Ru (Zhong et al., Adv. Funct. Mater. 29, 1806583), so their rise from Ar to Xe is 57% too steep. Ten wells on graphene are 19% deeper in all than values scaled from graphite's, and neon's twice as deep. Three wells' heights are within 4%. Of twelve measured limits on rates through perfect sheets, ten are met, and for two we have no rate. We found no measured barrier for a known vacancy, boundary or hole, so those are unchecked.", "known_errors": "The search can miss a lower path or minimum. Eight random cases were searched again, harder and from another seed: seven gave the same within 2 meV, and one a top 16% higher. In cells 1.8 times as large, three cases on graphene and h-BN had tops and wells within 7%. The other functionals are at the main one's lattice constant, so part of their spread is strain. In graphene and h-BN, RPBE gains about 0.8 eV for each Å by which the sheet's bonds lengthen in all, which can be most of a low barrier, and rev-vdW-DF2 a third of that. On the chalcogenides that turns the relaxations' noise into up to 0.01 eV, or all of helium's well. ", "definitions": "Energies count from the free, relaxed gas and the empty sheet, unless they say otherwise. The path runs from above the sheet to below it. A height is that of the gas's centre of mass over the sheet's middle plane, as that lies about the opening. A well is a minimum in which the gas is whole, and none of its atoms lies within 1.2 times their covalent radii's sum of one of the sheet's. A minimum that fails that test counts as bonded, but for a noble gas's. The energy that is simply called the well's is that of the lowest before the path's first hump, or where the faces are alike, of any deeper one after its last, whose mirror image would come first. One within the opening is any between the first and last humps, and can lie outside the sheet. The contacts are the shortest, and the tightest for the atoms' covalent radii, and needn't be whole shells. An element's widening is the mean move, away from the gas and within the sheet's plane, of its atom that is nearest to the gas and any up to 0.3 Å further. A tilt is the angle of the molecule's axis from the upward normal.", "empty_sheet": {"cell": "C72", "lattice_constant_A": 2.456, "faces_are_alike": true, "widest_straight_channel_radius_to_the_nuclei_A": 1.42, "buckling_A": 0.02, "cell_moment_muB": 0}, "free_gas": {"bonds_A": ["N–N 1.098"], "moment_muB": 0}, "outcome": "The gas bonds to the opening on its way, so it may stay there, and block it or react further, instead of passing. The search met a minimum in which the gas has bonded to the sheet, 6.57 eV over the free gas in r²SCAN+rVV10, which includes any change in the sheet's own form.", "energies": {"top_over_the_free_gas_eV": {"r²SCAN+rVV10": 7.74, "HSE06+D3(BJ)": 7.89, "rev-vdW-DF2": 7.26, "RPBE+D3(0)": 7.67}, "well_over_the_free_gas_eV": {"r²SCAN+rVV10": -0.121, "HSE06+D3(BJ)": -0.122, "rev-vdW-DF2": -0.117, "RPBE+D3(0)": -0.118}, "bonded_minimum_over_the_free_gas_eV": {"r²SCAN+rVV10": 6.57, "HSE06+D3(BJ)": 6.73, "rev-vdW-DF2": 6.17, "RPBE+D3(0)": 6.5}, "top_over_the_well_eV": {"r²SCAN+rVV10": 7.87, "HSE06+D3(BJ)": 8.01, "rev-vdW-DF2": 7.37, "RPBE+D3(0)": 7.79}}, "agreement": {"top_over_the_free_gas": "The 4 functionals span 0.63 eV (8% of r²SCAN+rVV10's value), and agree on the sign.", "well_over_the_free_gas": "The 4 functionals span 0.005 eV (4% of r²SCAN+rVV10's value), and agree on the sign."}, "the_gas's_vibrations_per_cm": {"about": "Harmonic, with the sheet held still, and negative where imaginary. Those under about 100 are within the noise.", "free": [2467], "at_the_top": [546, 896, 1234, 1313, 1491], "along_the_path": 234}, "what_zero_point_energy_would_add_to_the_top_eV": 0.187, "well_before_the_top": {"height_A": 3.21, "tilt_degrees": 90, "own_bonds_A": ["N–N 1.099"], "closest_contacts_A": ["N to C 3.33", "N to C 3.33", "N to C 3.42", "N to C 3.44", "N to C 3.45", "N to C 3.46"], "bader_charge_e": -0.01, "largest_move_of_a_sheet_atom_A": 0.02, "cell_moment_muB": 0}, "bonded_minimum": {"height_A": -1.12, "tilt_degrees": 90, "own_bonds_A": ["N–N 1.545"], "closest_contacts_A": ["N to C 1.41", "N to C 1.41", "N to C 1.41", "N to C 1.41"], "bader_charge_e": -1.65, "largest_move_of_a_sheet_atom_A": 1.05, "sheet_bonds_opened": ["C–C from 1.42 to 2.25 Å", "C–C from 1.42 to 2.25 Å"], "cell_moment_muB": 0}, "top_of_the_path": {"height_A": -0.02, "tilt_degrees": 90, "own_bonds_A": ["N–N 1.347"], "closest_contacts_A": ["N to C 1.34", "N to C 1.34", "N to C 1.34", "N to C 1.34"], "bader_charge_e": -1.91, "widening_A": {"C": 0.12}, "largest_move_of_a_sheet_atom_A": 1.17, "sheet_bonds_opened": ["C–C from 1.42 to 2.50 Å", "C–C from 1.42 to 2.50 Å"], "cell_moment_muB": 0, "energy_of_deforming_the_sheet_alone_eV": 13.83}, "path": {"about": "In r²SCAN+rVV10 on the quicker settings and the coarser mesh, with the smearing's entropy. Here energies count from the first image, in which the gas is already near the sheet, at about -0.12 eV from the free gas. The images include the saddles that were climbed. The others are only roughly relaxed, on springs, and can lie a few per cent over those. Of two humps that mirror each other only one was climbed.", "images_height_A": [3.33, 2.82, 2.32, 1.79, 1.36, 1.07, 1.07, 1.02, 0.73, -0.02, -0.63, -0.92, -1.1, -1.38, -1.72, -2.21, -2.8, -3.13, -3.31], "images_eV": [0.0, 0.06, 0.69, 3.78, 7.75, 6.94, 6.73, 6.81, 7.49, 7.87, 7.69, 6.99, 6.7, 7.47, 5.28, 1.0, 0.07, 0.0, 0.01], "images_tilt_degrees": [88, 89, 90, 90, 90, 90, 90, 90, 90, 90, 90, 90, 90, 87, 86, 90, 89, 84, 90], "saddles": [{"height_A": -0.02, "eV": 7.87}]}, "structures": {"about": "Cartesian positions in Å, from r²SCAN+rVV10, of the guest and then of 24 of the sheet's atoms about its way.", "cell": [[14.737, 0.0, 0.0], [-7.368, 12.762, 0.0], [0.0, 0.0, 14.0]], "empty": ["C 0.00 1.42 0.00", "C 1.23 0.71 0.01", "C -1.23 3.55 0.00", "C 0.00 2.84 0.00", "C 2.46 -2.84 0.00", "C 1.23 -0.71 0.01", "C 2.46 -1.42 0.01", "C 2.46 1.42 0.01", "C 3.68 0.71 0.01", "C 1.23 3.55 0.00", "C 2.46 2.84 0.01", "C 3.68 -0.71 0.01", "C -3.68 0.71 0.00", "C -2.46 -2.84 0.00", "C -1.23 -3.55 0.00", "C -3.68 -0.71 0.00", "C -2.46 -1.42 0.00", "C -2.46 1.42 0.00", "C -1.23 0.71 0.00", "C -2.46 2.84 -0.01", "C 0.00 -2.84 0.01", "C 1.23 -3.55 0.00", "C -1.23 -0.71 0.00", "C 0.00 -1.42 0.01"], "well_before_the_top": ["N -0.43 0.32 3.19", "N 0.49 -0.29 3.20", "C 0.00 1.42 -0.01", "C 1.23 0.71 -0.02", "C -1.23 3.54 0.00", "C 0.00 2.84 -0.01", "C 2.46 -2.84 0.00", "C 1.23 -0.71 -0.01", "C 2.46 -1.42 -0.01", "C 2.46 1.42 -0.01", "C 3.68 0.71 0.00", "C 1.23 3.55 0.00", "C 2.46 2.84 0.00", "C 3.68 -0.71 0.00", "C -3.68 0.71 0.00", "C -2.46 -2.84 0.00", "C -1.23 -3.55 0.00", "C -3.68 -0.71 0.00", "C -2.46 -1.42 -0.01", "C -2.46 1.42 -0.01", "C -1.23 0.71 -0.01", "C -2.46 2.84 0.00", "C 0.00 -2.84 -0.01", "C 1.23 -3.54 0.00", "C -1.23 -0.71 -0.01", "C 0.00 -1.42 -0.01"], "bonded_minimum": ["N 0.77 0.01 -1.70", "N -0.77 0.01 -1.70", "C 0.00 1.80 -0.57", "C 1.16 1.13 -0.93", "C -1.25 3.64 0.20", "C 0.00 3.03 0.04", "C 2.44 -2.89 -0.04", "C 1.16 -1.13 -0.95", "C 2.42 -1.52 -0.51", "C 2.42 1.52 -0.49", "C 3.64 0.72 -0.47", "C 1.25 3.64 0.20", "C 2.44 2.89 -0.02", "C 3.64 -0.71 -0.47", "C -3.64 0.72 -0.47", "C -2.44 -2.89 -0.04", "C -1.25 -3.64 0.18", "C -3.64 -0.71 -0.47", "C -2.42 -1.52 -0.51", "C -2.42 1.52 -0.49", "C -1.16 1.13 -0.93", "C -2.44 2.89 -0.02", "C 0.00 -3.03 0.01", "C 1.25 -3.64 0.18", "C -1.16 -1.12 -0.95", "C 0.00 -1.80 -0.60"], "top_of_the_path": ["N 0.67 0.01 -0.03", "N -0.67 0.01 -0.03", "C 0.00 1.71 1.10", "C 1.15 1.02 0.70", "C -1.26 3.70 0.86", "C 0.00 3.09 1.09", "C 2.48 -2.93 -0.68", "C 1.15 -1.02 -0.74", "C 2.46 -1.51 -0.55", "C 2.46 1.51 0.53", "C 3.61 0.73 0.15", "C 1.26 3.70 0.86", "C 2.48 2.92 0.68", "C 3.61 -0.72 -0.17", "C -3.61 0.72 0.16", "C -2.48 -2.93 -0.68", "C -1.26 -3.70 -0.86", "C -3.61 -0.72 -0.17", "C -2.46 -1.51 -0.55", "C -2.46 1.51 0.54", "C -1.15 1.02 0.71", "C -2.48 2.92 0.68", "C 0.00 -3.10 -1.10", "C 1.26 -3.70 -0.86", "C -1.15 -1.02 -0.74", "C 0.00 -1.72 -1.12"]}, "run_times": ["r²SCAN+rVV10 relaxations of the perfect sheet's unit in VASP, at eight lattice constants (2 atoms): 292 s on 8 vCPUs (AMD EPYC).", "r²SCAN+rVV10 relaxation in VASP, with any trials of other spin states, 5 runs (72 to 74 atoms): 331 to 1,502 s each on 16 vCPUs (AMD EPYC, Intel Xeon).", "r²SCAN+rVV10 relaxation in VASP, with any trials of other spin states (2 atoms): 235 s on 8 vCPUs (AMD EPYC).", "a search for resting places and paths, by the learned potential PET-MAD-S 1.6 (74 atoms): 1,141 s on 8 vCPUs (AMD EPYC).", "r²SCAN+rVV10 relaxation of one image across its path, in VASP, 21 runs (74 atoms): 265 to 2,710 s each on 16 vCPUs (AMD EPYC, Intel Xeon).", "r²SCAN+rVV10 search for a saddle in VASP, with the guest's vibrations and any trials of other spin states there (74 atoms): 3,397 s on 16 vCPUs (AMD EPYC).", "r²SCAN+rVV10 search for a saddle in VASP, which didn't settle (74 atoms): 3,020 s on 16 vCPUs (AMD EPYC).", "single points in VASP, with any trials of other spin states, by r²SCAN+rVV10, rev-vdW-DF2, RPBE+D3(0), 4 runs (72 to 74 atoms): 2,871 to 5,107 s each on 16 vCPUs (AMD EPYC, Intel Xeon).", "single points in VASP, with any trials of other spin states, by r²SCAN+rVV10, HSE06+D3(BJ), 4 runs (72 to 74 atoms): 2,340 to 2,879 s each on 32 vCPUs (AMD EPYC, Intel Xeon).", "single points in VASP, with any trials of other spin states, by r²SCAN+rVV10 (72 atoms): 1,344 s on 16 vCPUs (AMD EPYC).", "the guest's vibrations by finite differences, in r²SCAN+rVV10, in VASP (2 atoms): 489 s on 8 vCPUs (AMD EPYC).", "single points in VASP, with any trials of other spin states, by r²SCAN+rVV10, rev-vdW-DF2, RPBE+D3(0) (2 atoms): 185 s on 8 vCPUs (Intel Xeon).", "single points in VASP, with any trials of other spin states, by r²SCAN+rVV10, HSE06+D3(BJ) (2 atoms): 123 s on 8 vCPUs (Intel Xeon).", "single points in VASP, with any trials of other spin states, by r²SCAN+rVV10 (2 atoms): 56 s on 8 vCPUs (AMD EPYC)."]}